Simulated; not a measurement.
{"formula": "Co2Si", "space_group": "Pnma", "property": "relaxed structure and ground state", "method": {"name": "OFR2", "program": "VASP 6.6.1", "in_general": "The crystal is relaxed with density functional theory in VASP, a plane-wave PAW code, using OFR2, a meta-GGA functional that takes the density's Laplacian in place of the orbitals' kinetic energy, with spin. DFT starts from a learned potential's guess (PET-MAD or PET-OMat) where that lies near the starting structure, and from the starting structure too where the guess goes far. A few collinear magnetic orders are tried wherever a moment survives, and the relaxation keeps the starting symmetry unless such an order lowers it. All this is at 0 K, for perfectly ordered crystals, without zero-point energy, spin–orbit coupling, a Hubbard U or long-range dispersion forces. VASP gives the energies, forces and stresses, and our own optimiser moves the atoms and the cell, with the stress corrected for the finite cutoff. In our tests 14 of 17 magnets with up to four atoms gave a result, for 4 to 38 core-hours each, and most larger ones hadn't after three hours on 16 CPUs. Its stress missed its energy's slope by enough to move the volumes of elemental H, Mn and Fe by 4 to 5%, and its forces on Zr were noisy by up to 0.08 eV/Å. Two elements that it doesn't take here converged in it to energies that seem too low by over 0.1 eV per atom, and a compound could do the same.", "caveats": ["In our tests this functional took one or more elements, which it isn't run on, to energies that seem too low by over 0.1 eV per atom. A compound could do the same."]}, "values": {"volume_Å3_per_atom": 10.31, "density_g_per_cm3": 7.84, "formation_energy_eV_per_atom": -0.418, "band_gap_eV": 0.0, "magnetic_order": "ferromagnetic", "net_spin_moment_μB_per_formula_unit": 0.96, "largest_atomic_spin_moment_μB": 0.69}, "structure": {"cell": {"a": 4.827, "b": 3.683, "c": 6.959}, "sites": [["Co", "4c", 0.036, 0.25, 0.2196], ["Co", "4c", 0.1735, 0.25, 0.5636], ["Si", "4c", 0.2007, 0.25, 0.8947]], "relaxed_in": "OFR2", "starting_structure": "a measured one from the Crystallography Open Database", "before_relaxation": {"space_group": "Pnma", "cell": {"a": 4.918, "b": 3.738, "c": 7.109}, "sites": [["Co", "4c", 0.038, 0.25, 0.218], ["Co", "4c", 0.174, 0.25, 0.562], ["Si", "4c", 0.202, 0.25, 0.889]]}}, "measured": ["Measured at an unlisted temperature: a = 4.918 Å, b = 3.738 Å and c = 7.109 Å (Wyckoff, Crystal Structures, volume 1, 1963; COD 9009209). The relaxed volume is 5.3% smaller. In the measured cell, the relaxed fractional coordinates put every atom within 0.05 Å of its measured place."], "notes_on_the_results": {"notes": ["Relaxed Co₂Si: space group Pnma, 12 atoms in the primitive cell, 10.31 Å³ per atom, 7.84 g/cm³", "Neighbours: Co1 has 5 Si (2 at 2.31, 1 at 2.40 and 2 at 2.55 Å) and 8 Co at 2.45 to 2.64 Å. Co2 has 5 Si at 2.27 to 2.56 Å and 8 Co at 2.48 to 2.64 Å. Si has 10 Co at 2.27 to 2.56 Å. The shortest Si–Si distance is 3.05 Å.", "Formation energy: −0.418 eV per atom, from ferromagnetic hcp Co (space group P6_3/mmc) and Si (space group Fd-3m).", "Magnetism: ferromagnetic, with a net moment of 0.96 μB per formula unit (μ₀M = 0.361 T). The moments within atomic spheres, whose radii are about 0.4 of each atom's shortest bond and so grow with it, are Co1 0.69, Co2 0.39 μB.", "This is the lowest state found from 18 collinear starts. On the structure relaxed from parallel spins, rougher runs with fewer k-points give the states these energies in meV per Co, by the share of pairs that are opposed: parallel, 0; half of Co1–Co1 at 2.45 Å, none of Co1–Co2 at 2.56 Å, half of Co2–Co2 at 3.54 Å and half of Co1–Co1 at 3.58 Å (0.2 to 0.6 μB on Co), +5.1; none of Co1–Co1 at 2.45 Å, half of Co1–Co2 at 2.56 Å, none of Co2–Co2 at 3.54 Å and half of Co1–Co1 at 3.58 Å (0.2 to 0.5 μB on Co), +7.6. With each relaxed and with the full k-points, the best other state lies 4.8 meV per Co higher. The list leaves out further states, from +8.9 up.", "Band gap (OFR2): none, so it is a metal. The density of states at the Fermi level, averaged over about 0.1 eV, is 0.80 per eV per atom. Its spin polarisation is 10%, in favour of the minority spin."]}, "run_times": {"this_calculation": ["VASP, OFR2 single point, 2 runs (12 atoms, light settings): 3.1 min (210 k-points) and 21 min (36 k-points, spin-polarised) on 4 vCPUs (Intel Xeon).", "VASP, OFR2 single point, 23 runs (spin-polarised): from 2.6 min (12 atoms, 210 k-points, light settings) to 39 min (24 atoms, 120 k-points, light settings) on 16 vCPUs, summing to 5.0 h.", "The learned potential PET-OMat, finite-difference Hessian to precondition DFT's relaxation, 5 runs: from 10 s to 16 s (both of those: 24 atoms) on 4 vCPUs, summing to 65 s.", "VASP, OFR2 relaxation, 2 runs (12 atoms, 144 k-points, spin-polarised): 11 min (3 steps) and 24 min (4 steps) on 16 vCPUs.", "VASP, OFR2 relaxation, 3 runs (24 atoms, spin-polarised): from 51 min (84 k-points, 3 steps) to 2.1 h (96 k-points, 4 steps) on 32 vCPUs (AMD EPYC), summing to 4.2 h.", "VASP, OFR2 single point with band energies (12 atoms, 384 k-points, bands at 192 k-points, spin-polarised): 29 min on 16 vCPUs (AMD EPYC).", "Together these used 232 vCPU-hours."]}}